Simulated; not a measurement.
{"material": "amorphous Ti₀.₈P₀.₂O₂.₁ on Ge", "family": "amorphous insulators on silicon, germanium and other cubic channels", "design": {"channel": "Ge", "host": "Ti", "guest": "P", "share": 0.2, "nitrogen": 0}, "what": "one cell of amorphous Ti₀.₈P₀.₂O₂.₁", "formula": "Ti24O63P6", "method": "Quenched from the melt with the learned potential PET-MAD, which also gave the vibrations, and relaxed with its cell in r²SCAN (our DFT code). The gap with vibrations is from one snapshot, so its difference from the gap at rest is noisy. A gap is at Γ. It passes over one filled level for every 20 anions, and up to as many empty ones that are spread over fewer than ten atoms. The number of empty levels that are passed over is 0 in r²SCAN, 0 in HSE06, and in dielectric-dependent PBE0 0 at rest and 3 in the snapshot. So those four gaps may not all end on the same level. With no empty level passed over in each, and the same filled ones, the gaps would be 3.53, 4.74, 5.70 and 5.07 eV. Our DFT code is version 0.2.0, and VASP is version 6.6.1, in our patched build r10. PET-MAD gives forces in two ways, as the gradient of its energy and by a quicker direct prediction, which needn't agree with it. This cell was quenched with the gradient, and the glasses in the method's own check against measurements with the direct forces. The optical permittivity is from r²SCAN in VASP.", "check_against_measurements": {"summary": "This method failed its check, against internal photoemission from one group on 12 channels and photoemission from seven groups on silicon. Between channels, a change in the insulator's conduction edge over the channel's valence edge was 0.68 eV off (root mean square), where 0.5 was allowed and predicting no change gives 0.70. A change of insulator was 0.69 eV off for electrons, against 0.64, and 0.87 for holes, against 0.92. Without silica, both were about twice as far off as predicting no change. Against internal photoemission, the conduction edges of insulators other than silica lay 0.5 eV too low on silicon, on average, and 0.5 eV too high on germanium. Barriers for holes were 0.7 eV too high on average, and Al₂O₃'s and HfO₂'s on silicon 0.9 to 2.3 eV too high. Nine of the alloy channels weren't compared, SiGe among them. The channel's gap, which the barrier for electrons subtracts, is unchecked, as are the density, the permittivity and the bonds.", "properties": {}}, "caveats": ["By our own rule, a cell is partly crystallised if its cations' strongest Bragg peak is over half a perfect crystal's. Glassy ones have 0.15 to 0.4 of it, and some lie between.", "The hybrid's gaps of these glasses can miss those of real films by about 2 eV either way. Silica's is 9.9 eV against a measured 8.9 (Afanas'ev and Stesmans, 2000)."], "quench_ps": 14.1, "partly_crystallised": false, "density_g_cm3": 2.818, "optical_permittivity_zz": 3.713, "gap_ev": {"r2scan": 3.532, "hse06": 4.739, "dielectric_dependent_pbe0": 5.7, "dielectric_dependent_pbe0_with_vibrations": 5.33}, "cations": {"P": {"anions_around": 4.0, "median_bond_angstrom": 1.532}, "Ti": {"anions_around": 4.833, "median_bond_angstrom": 1.87}}, "largest_force_left_ev_angstrom": 0.046, "structure_from_learned_potential": {"lattice_angstrom": [[11.122, 0.0, 0.0], [0.0, 11.122, 0.0], [0.0, 0.0, 11.122]], "sites_fractional": [["Ti", 0.8283, 0.7412, 0.7321], ["Ti", 0.1539, 0.2551, 0.9872], ["O", 0.0417, 0.9071, 0.2416], ["P", 0.3184, 0.7959, 0.1415], ["O", 0.9642, 0.0268, 0.7689], ["O", 0.9112, 0.2417, 0.4994], ["O", 0.0049, 0.7174, 0.0794], ["Ti", 0.8237, 0.1915, 0.1986], ["O", 0.4282, 0.7928, 0.2236], ["O", 0.5858, 0.6843, 0.9298], ["O", 0.5842, 0.8867, 0.3792], ["O", 0.0192, 0.2856, 0.8967], ["Ti", 0.6116, 0.5497, 0.8269], ["O", 0.47, 0.6662, 0.4636], ["O", 0.776, 0.7577, 0.0387], ["O", 0.774, 0.0404, 0.4534], ["O", 0.1167, 0.535, 0.4833], ["O", 0.6046, 0.2695, 0.5145], ["O", 0.7227, 0.2522, 0.3206], ["O", 0.7203, 0.8364, 0.832], ["P", 0.6741, 0.7892, 0.9537], ["O", 0.9274, 0.5118, 0.9454], ["Ti", 0.0407, 0.1629, 0.4272], ["O", 0.5316, 0.5476, 0.6893], ["Ti", 0.4293, 0.3866, 0.018], ["O", 0.479, 0.2825, 0.1459], ["Ti", 0.7556, 0.1958, 0.492], ["O", 0.0065, 0.0178, 0.5121], ["O", 0.1908, 0.1286, 0.8652], ["O", 0.7561, 0.6044, 0.7893], ["P", 0.8013, 0.6008, 0.4951], ["Ti", 0.2347, 0.4138, 0.4553], ["Ti", 0.4396, 0.8106, 0.397], ["Ti", 0.9119, 0.8447, 0.1265], ["O", 0.5375, 0.4532, 0.3637], ["O", 0.083, 0.118, 0.0585], ["Ti", 0.5892, 0.0482, 0.0388], ["O", 0.3712, 0.4379, 0.538], ["O", 0.3608, 0.7843, 0.0081], ["Ti", 0.3669, 0.1467, 0.8322], ["Ti", 0.0586, 0.0199, 0.9032], ["Ti", 0.6622, 0.2119, 0.7824], ["O", 0.1751, 0.6353, 0.8953], ["O", 0.2645, 0.8253, 0.3837], ["O", 0.754, 0.3451, 0.8234], ["Ti", 0.8793, 0.3594, 0.9337], ["O", 0.2719, 0.4414, 0.3017], ["O", 0.3198, 0.2971, 0.9294], ["O", 0.81, 0.8711, 0.2611], ["O", 0.1569, 0.2721, 0.4688], ["O", 0.6706, 0.1219, 0.9127], ["Ti", 0.7415, 0.8777, 0.4024], ["Ti", 0.2134, 0.516, 0.1702], ["O", 0.9751, 0.1563, 0.2727], ["O", 0.2566, 0.9207, 0.1464], ["O", 0.2773, 0.1704, 0.1647], ["O", 0.1713, 0.0495, 0.3607], ["O", 0.8768, 0.6388, 0.6022], ["O", 0.0677, 0.5636, 0.2658], ["P", 0.4069, 0.1747, 0.2061], ["O", 0.961, 0.7456, 0.817], ["Ti", 0.1375, 0.0301, 0.1985], ["Ti", 0.5149, 0.5231, 0.5214], ["O", 0.7057, 0.5086, 0.5202], ["O", 0.3579, 0.5109, 0.0817], ["O", 0.7257, 0.0831, 0.137], ["O", 0.745, 0.7103, 0.4357], ["O", 0.1463, 0.396, 0.0804], ["O", 0.4218, 0.203, 0.3412], ["O", 0.5551, 0.4329, 0.9329], ["O", 0.4823, 0.0635, 0.1765], ["O", 0.3422, 0.0285, 0.7084], ["Ti", 0.5624, 0.3009, 0.3627], ["P", 0.0359, 0.6011, 0.3917], ["P", 0.3206, 0.9112, 0.6411], ["O", 0.5978, 0.8889, 0.0138], ["O", 0.233, 0.6927, 0.1679], ["O", 0.1933, 0.9044, 0.5878], ["O", 0.8199, 0.8707, 0.6117], ["O", 0.7573, 0.1375, 0.661], ["O", 0.8396, 0.3019, 0.0825], ["O", 0.9428, 0.9514, 0.0129], ["Ti", 0.1291, 0.8882, 0.4243], ["Ti", 0.2608, 0.7713, 0.8775], ["O", 0.3345, 0.8038, 0.7314], ["Ti", 0.0144, 0.6473, 0.937], ["O", 0.1545, 0.8876, 0.8933], ["Ti", 0.8836, 0.0172, 0.6275], ["O", 0.9011, 0.5494, 0.4051], ["O", 0.0344, 0.7357, 0.4198], ["O", 0.501, 0.2228, 0.7634], ["O", 0.4424, 0.0748, 0.947], ["O", 0.4165, 0.8978, 0.5444]]}, "structure_after_r2scan": {"lattice_angstrom": [[11.068, -0.286, -0.081], [-0.286, 11.333, -0.002], [-0.081, -0.002, 11.01]], "sites_fractional": [["Ti", 0.8223, 0.7535, 0.7274], ["Ti", 0.1551, 0.2483, 0.9896], ["O", 0.0504, 0.9062, 0.2321], ["P", 0.3237, 0.7857, 0.137], ["O", 0.9706, 0.0191, 0.7581], ["O", 0.9247, 0.1951, 0.5375], ["O", 0.9973, 0.7192, 0.0769], ["Ti", 0.8199, 0.2084, 0.2061], ["O", 0.4332, 0.7817, 0.2212], ["O", 0.5758, 0.6962, 0.9289], ["O", 0.5877, 0.8802, 0.3793], ["O", 0.0162, 0.2735, 0.9033], ["Ti", 0.6015, 0.5649, 0.8312], ["O", 0.4585, 0.6696, 0.4642], ["O", 0.7697, 0.7615, 0.0398], ["O", 0.7626, 0.0447, 0.4419], ["O", 0.1108, 0.5331, 0.4832], ["O", 0.6178, 0.2697, 0.537], ["O", 0.7285, 0.2657, 0.336], ["O", 0.7196, 0.8441, 0.8315], ["P", 0.6709, 0.7983, 0.9537], ["O", 0.9321, 0.5081, 0.933], ["Ti", 0.0469, 0.149, 0.4236], ["O", 0.517, 0.5625, 0.6939], ["Ti", 0.4344, 0.3875, 0.0209], ["O", 0.489, 0.2841, 0.146], ["Ti", 0.7614, 0.1884, 0.5005], ["O", 0.0003, 0.9948, 0.4911], ["O", 0.1882, 0.1279, 0.864], ["O", 0.7489, 0.6159, 0.7896], ["P", 0.799, 0.6085, 0.4935], ["Ti", 0.2263, 0.416, 0.4603], ["Ti", 0.4376, 0.8115, 0.3965], ["Ti", 0.9124, 0.8468, 0.1248], ["O", 0.5325, 0.4508, 0.3792], ["O", 0.0924, 0.1071, 0.0639], ["Ti", 0.591, 0.0524, 0.04], ["O", 0.3617, 0.4419, 0.5476], ["O", 0.3622, 0.7773, 0.0019], ["Ti", 0.3665, 0.1453, 0.8346], ["Ti", 0.0589, 0.0139, 0.9006], ["Ti", 0.6617, 0.2057, 0.7757], ["O", 0.1647, 0.641, 0.8894], ["O", 0.265, 0.8315, 0.3748], ["O", 0.764, 0.3322, 0.8156], ["Ti", 0.8829, 0.3556, 0.9321], ["O", 0.2711, 0.4449, 0.3071], ["O", 0.3224, 0.2952, 0.9328], ["O", 0.8149, 0.88, 0.2587], ["O", 0.1541, 0.2703, 0.4693], ["O", 0.6706, 0.1222, 0.9119], ["Ti", 0.746, 0.8779, 0.402], ["Ti", 0.2139, 0.5094, 0.1705], ["O", 0.9654, 0.1736, 0.2834], ["O", 0.2719, 0.9105, 0.1424], ["O", 0.2894, 0.166, 0.1682], ["O", 0.1739, 0.0503, 0.3566], ["O", 0.8773, 0.6537, 0.5999], ["O", 0.0604, 0.5489, 0.2619], ["P", 0.4205, 0.1767, 0.2101], ["O", 0.9563, 0.757, 0.8139], ["Ti", 0.1641, 0.0206, 0.1905], ["Ti", 0.5051, 0.5337, 0.5269], ["O", 0.6968, 0.5239, 0.5294], ["O", 0.3605, 0.5057, 0.0837], ["O", 0.7266, 0.0947, 0.1424], ["O", 0.7518, 0.7099, 0.42], ["O", 0.1482, 0.3838, 0.0854], ["O", 0.4341, 0.2037, 0.3472], ["O", 0.5603, 0.4397, 0.9329], ["O", 0.4907, 0.0679, 0.1831], ["O", 0.3411, 0.0267, 0.7092], ["Ti", 0.5709, 0.3053, 0.3863], ["P", 0.0315, 0.593, 0.3868], ["P", 0.3195, 0.9132, 0.6365], ["O", 0.6011, 0.8962, 0.0151], ["O", 0.2315, 0.6848, 0.1618], ["O", 0.1919, 0.9052, 0.5797], ["O", 0.8087, 0.8759, 0.5983], ["O", 0.7477, 0.1186, 0.6627], ["O", 0.8374, 0.3143, 0.0862], ["O", 0.938, 0.9504, 0.0058], ["Ti", 0.1259, 0.8826, 0.4149], ["Ti", 0.2562, 0.7746, 0.8723], ["O", 0.3284, 0.8053, 0.7245], ["Ti", 0.0054, 0.6535, 0.9314], ["O", 0.1567, 0.8894, 0.8988], ["Ti", 0.8888, 0.021, 0.6171], ["O", 0.8939, 0.5445, 0.4094], ["O", 0.0364, 0.7266, 0.4063], ["O", 0.4989, 0.225, 0.7676], ["O", 0.4388, 0.0743, 0.9517], ["O", 0.418, 0.9039, 0.5425]]}, "run_times": ["r²SCAN and HSE06 on the channel's crystal in our DFT code (8 atoms): 44 s on 16 vCPUs (Intel Xeon).", "melt and quench of the insulator on the channel with PET-MAD, 10 runs (228 atoms): 474 to 2,053 s each on 16 vCPUs (AMD EPYC, Intel Xeon).", "r²SCAN relaxation of the stack in our DFT code, 10 runs (228 atoms): 266 to 1,125 s each on 16 vCPUs (AMD EPYC, Intel Xeon).", "melt, quench and vibrations of the glass with PET-MAD, on its energy's gradient, 6 runs (93 atoms): 2,899 to 3,163 s each on 4 vCPUs (AMD EPYC).", "r²SCAN relaxation of the glass in our DFT code, 6 runs (93 atoms): 155 to 755 s each on 16 vCPUs (AMD EPYC, Intel Xeon).", "levels of the glass in our DFT code, once with HSE06 and twice with dielectric-dependent PBE0, 6 runs (93 atoms): 231 to 374 s each on 16 vCPUs (AMD EPYC, Intel Xeon)."]}